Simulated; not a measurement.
{"formula": "Mg6PtSn2", "space_group": "Immm", "property": "orbital make-up of the electronic states", "method": {"name": "r²SCAN, with Löwdin's projections of the states", "program": "our DFT code", "known_error": "In our tests on 61 crystals, our DFT code and VASP agreed within 0.05 eV on a centre and 1 point on a share nine times in ten, but another choice of orbitals often changes a share by 10 to 60% of itself, and typically moves a centre by 0.1 eV, or by 0.3 for an early metal's d and 0.7 for a metal's p."}, "notes": ["Our DFT code projects the states on free atoms' orbitals, made orthogonal by Löwdin's method, and our own script averages over energy, so counts and shares are approximate.", "A shell's centre is the mean energy of the middle 80% of its filled states, over all its element's atoms, and its marks are the means around their 10% and 90% points. Its count includes its share of the bonds, so a formally empty shell has one too.", "Energies are from the Fermi level, and states are counted down to −12 eV, or −17 for Sn 5s and Sn 5p. A shell may have gaps between its marks, so its centre is a mean and needn't be a level. Weight in a distant band can pull a mark far out, and the centre too.", "Densities of states are of both spins, and are converged to about 5%, except beside narrow peaks and in dips. Those at the Fermi level are averaged over about 0.1 eV, so beside a steep edge they take in its tail.", "These states are calculated without spin–orbit coupling, which would split Pt 5d and Sn 5p."], "caution": "Some of these results are doubtful; see the notes after them.", "values": {"filled_shells": {"Pt 5d": {"electrons_per_atom": 9.6, "centre_eV": -3.21, "lower_mark_eV": -3.8, "upper_mark_eV": -2.4}, "Sn 5s": {"electrons_per_atom": 1.7, "centre_eV": -7.5, "lower_mark_eV": -8.5, "upper_mark_eV": -3.5}, "Sn 5p": {"electrons_per_atom": 4.4, "centre_eV": -2.16, "lower_mark_eV": -4.0, "upper_mark_eV": -0.7}}, "states_at_the_fermi_level_per_eV_per_atom": 0.42, "mean_states_per_eV_per_atom_in_ranges_from_the_fermi_level": {"−1.5 to 0 eV": 0.41, "−0.3 to 0 eV": 0.38, "0 to 0.3 eV": 0.42, "0 to 1.5 eV": 0.28}, "shares_at_the_fermi_level_percent": {"Sn 5p": 33, "Sn 5s": 3, "Pt 5d": 2, "the rest": 63}, "states_at_the_fermi_level_per_eV_per_atom_of_its_element": {"Pt 5d": 0.058, "Sn 5s": 0.053, "Sn 5p": 0.61}}, "structure": {"cell": {"a": 4.678, "b": 6.686, "c": 13.815}, "sites": [["Mg", "4g", 0, 0.219, 0], ["Mg", "8l", 0, 0.2592, 0.346], ["Pt", "2b", 0, 0.5, 0.5], ["Sn", "4j", 0.5, 0, 0.333]], "relaxed_in": "r²SCAN", "starting_structure": "a calculated one from the Alexandria database"}, "ground_state": {"method": "r²SCAN", "program": "our DFT code", "energy_above_hull_meV_per_atom": 72, "magnetic_order": "none"}, "notes_on_the_results": {"notes": ["Within 1.5 eV of the Fermi level the density of states, per eV and atom and averaged over about 0.1 eV, is highest (0.65) at −1.20 eV. Within 1.5 eV of the Fermi level it is lowest (0.11) at the upper end of that range.", "The rest of the states lies in shells that aren't named, such as most elements' outer s, or in no orbital, as between the atoms. At the Fermi level it is so large that the named shells are a poor description. Most metals' empty p shells aren't projected on, so their neighbours' counts and shares take in part of that weight."]}, "run_times": {"this_property": ["Our DFT code, r²SCAN single point with density of states (9 atoms, 8×8×8 k-mesh, 15×15×15 k-mesh for the density of states): 35 s on 16 vCPUs (AMD EPYC)."]}}